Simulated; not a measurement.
{"formula": "Ta4Nb3Ru", "space_group": "P4/mmm", "property": "electric field gradients and quadrupole couplings", "method": {"name": "r²SCAN", "program": "dft", "known_error": "In our tests on 74 crystals, 83 quadrupole couplings of various elements lay typically 10% from the measured ones, and within 25% four times in five, though small ones can be far off."}, "notes": ["The gradients are for atoms at rest. Vzz is the tensor's principal value of largest size. A coupling is the size of eQVzz/h, for the isotope's tabulated quadrupole moment Q (Stone, IAEA, INDC(NDS)-0833, 2021). A site's number counts its element's sites in the structure's order.", "Spin–orbit coupling is left out, which can move the gradients at and beside Ta. In our tests it moved some heavy elements' by next to nothing, and Bi's in Bi₂Se₃ by over half."], "caution": "Some of these results are doubtful; see the notes after them.", "structure": {"cell": {"a": 3.241, "c": 13.214}, "sites": [["Ta", "2g", 0, 0, 0.1292], ["Ta", "2g", 0, 0, 0.3811], ["Nb", "1c", 0.5, 0.5, 0], ["Nb", "2h", 0.5, 0.5, 0.2539], ["Ru", "1d", 0.5, 0.5, 0.5]], "relaxed_in": "r²SCAN", "starting_structure": "a calculated one from the Alexandria database"}, "values": {"sites": {"Ta1": {"Vzz_1e21_V_per_m2": 4.9, "asymmetry": 0.0, "isotope": "181Ta", "quadrupole_coupling_size_MHz": 376, "highest_NQR_line_MHz": 80.6}, "Ta2": {"Vzz_1e21_V_per_m2": -1.22, "asymmetry": 0.0, "isotope": "181Ta", "quadrupole_coupling_size_MHz": 93.7, "highest_NQR_line_MHz": 20.1}, "Nb1": {"Vzz_1e21_V_per_m2": -0.42, "asymmetry": 0.0, "Vzz_axis": "along c", "isotope": "93Nb", "quadrupole_coupling_size_MHz": 3.27, "highest_NQR_line_MHz": 0.545}, "Nb2": {"Vzz_1e21_V_per_m2": 4.56, "asymmetry": 0.0, "Vzz_axis": "along c", "isotope": "93Nb", "quadrupole_coupling_size_MHz": 35.3, "highest_NQR_line_MHz": 5.88}, "Ru": {"Vzz_1e21_V_per_m2": -8.57, "asymmetry": 0.0, "isotope": "101Ru", "quadrupole_coupling_size_MHz": 95.3, "highest_NQR_line_MHz": 28.6}}}, "ground_state": {"method": "r²SCAN", "program": "dft", "energy_above_hull_meV_per_atom": 39, "magnetic_order": "none"}, "notes_on_the_results": {"notes": ["At Nb1, a coarser mesh of k-points changes the gradient by 17%.", "By Löwdin's projections, Nb1's d orbitals hold 4.41 electrons, and dxy + dx²−y² − (dxz + dyz)/2 − dz² is 0.00, with z along the axis of Vzz; Nb2's d orbitals hold 4.45 electrons, and dxy + dx²−y² − (dxz + dyz)/2 − dz² is +0.01, with z along the axis of Vzz. These counts move charge from anions to cations, so they compare only between sites with like neighbours, and to about 0.03 electron. A positive imbalance makes Vzz more positive, but uneven p orbitals, which aren't counted, often outweigh it.", "At Ta1, Ta2 and Ru, a coarser mesh of k-points may change the gradient by up to a quarter, or by 0.04 × 10²¹ V/m² where it is small."]}, "run_times": {"this_property": ["r²SCAN single point with electric field gradients (8 atoms, 2,888 k-points): 14 s on 16 vCPUs (AMD EPYC).", "r²SCAN single point with electric field gradients (8 atoms, 1,350 k-points): 22 s on 4 vCPUs (AMD EPYC).", "r²SCAN single point (8 atoms, 676 k-points): 25 s on 4 vCPUs (AMD EPYC).", "Together these used 6.9 vCPU-minutes."]}}